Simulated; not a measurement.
{"series": "Ions by the loss of NH2 from La(NH2)ₙ, in the gas", "what_changes": "the number of NH2 ligands, n", "about": "These values are gathered from the members' own records, and the series may have further members that aren't given here. A pair of members is compared in the methods that have both. The methods disagree on it if two put it in opposite orders, each by more than any stated margin, and it's otherwise too close to tell if one is within that margin. Signs are counted likewise. A percentage is null where the mean size is within the margin. Agreement between methods doesn't show that they're right.", "quantities": [{"quantity": "the threshold at 0 K of dissociative attachment, with the electron on what is lost, in eV", "methods_and_checks": ["A threshold is the least energy that an electron has to bring for the parts at rest, with no barrier or resonance calculated, and a negative one means that the step gives out energy. Single points in PySCF, in a triple-zeta basis with diffuse functions (quadruple zeta for CCSD(T)), on ωB97X-D3(BJ) structures, with a shared spin–orbit shift and, unless the value is vertical, zero-point energy. A member may never have been made. Each ion has the lowest form that any start reached. Other isomers weren't searched for, and may lie lower. Thresholds of attachment aren't checked against measurements."], "members": [{"member": "e⁻ + La(NH2) → La + NH2⁻", "note": "In the reference determinant of CCSD(T), La is a mixture of spins (⟨S²⟩ is 1.19, against 0.75 for a pure doublet), which makes CCSD(T) and B2GP-PLYP-D3(BJ) less sure. One determinant may give only part of the spin–orbit lowering of the free La, so thresholds that produce it may be too high.", "ωB97M-V": 3.4, "PBE0-D3(BJ)": 3.39, "r²SCAN-D4": 3.29, "B2GP-PLYP-D3(BJ)": 3.45, "CCSD(T)": 3.36}, {"member": "e⁻ + La(NH2)2 → La(NH2) + NH2⁻", "ωB97M-V": 3.12, "PBE0-D3(BJ)": 3.28, "r²SCAN-D4": 3.19, "B2GP-PLYP-D3(BJ)": 3.17, "CCSD(T)": 3.01}, {"member": "e⁻ + La(NH2)3 → La(NH2)2 + NH2⁻", "ωB97M-V": 3.44, "PBE0-D3(BJ)": 3.35, "r²SCAN-D4": 3.31, "B2GP-PLYP-D3(BJ)": 3.33, "CCSD(T)": 3.27}], "agreement": {"margin": 0.05, "all methods": {"on_each_member's_sign": {"agree": 3, "disagree": 0}, "on_each_pair's_order": {"agree": 2, "disagree": 0, "too_close_to_tell": 1}}, "PBE0-D3(BJ) against ωB97M-V": {"on_each_member's_sign": {"agree": 3, "disagree": 0}, "on_each_pair's_order": {"agree": 2, "disagree": 0, "too_close_to_tell": 1}, "mean_difference": 0.02, "mean_absolute_difference_as_percent_of_the_mean_size": 2.6, "mean_absolute_difference_in_changes_between_members_as_percent_of_their_mean_size": 78.1}, "r²SCAN-D4 against ωB97M-V": {"on_each_member's_sign": {"agree": 3, "disagree": 0}, "on_each_pair's_order": {"agree": 2, "disagree": 0, "too_close_to_tell": 1}, "mean_difference": -0.0567, "mean_absolute_difference_as_percent_of_the_mean_size": 3.1, "mean_absolute_difference_in_changes_between_members_as_percent_of_their_mean_size": 62.5}, "B2GP-PLYP-D3(BJ) against ωB97M-V": {"on_each_member's_sign": {"agree": 3, "disagree": 0}, "on_each_pair's_order": {"agree": 2, "disagree": 0, "too_close_to_tell": 1}, "mean_difference": -0.00333, "mean_absolute_difference_as_percent_of_the_mean_size": 2.1, "mean_absolute_difference_in_changes_between_members_as_percent_of_their_mean_size": 50.0}, "CCSD(T) against ωB97M-V": {"on_each_member's_sign": {"agree": 3, "disagree": 0}, "on_each_pair's_order": {"agree": 2, "disagree": 0, "too_close_to_tell": 1}, "mean_difference": -0.107, "mean_absolute_difference_as_percent_of_the_mean_size": 3.2, "mean_absolute_difference_in_changes_between_members_as_percent_of_their_mean_size": 40.6}}}, {"quantity": "the threshold at 0 K of dissociative ionisation, in eV", "methods_and_checks": ["A threshold is the least energy that an electron has to bring for the parts at rest, with no barrier or resonance calculated, and a negative one means that the step gives out energy. Single points in PySCF, in a triple-zeta basis with diffuse functions (quadruple zeta for CCSD(T)), on ωB97X-D3(BJ) structures, with a shared spin–orbit shift and, unless the value is vertical, zero-point energy. A member may never have been made. Each ion has the lowest form that any start reached. Other isomers weren't searched for, and may lie lower. The check that follows covers only the members that are marked as within it. On 16 measured thresholds of dissociative ionisation (of halomethanes, three hydrides and three carbonyls), ωB97M-V is off by a mean of 0.25 eV (2.1%), which passes the limit of 3% that was set beforehand, as do its trends."], "members": [{"member": "e⁻ + La(NH2) → La⁺ + NH2 + 2 e⁻", "note": "One determinant may give only part of the spin–orbit lowering of the free La⁺, so thresholds that produce it may be too high.", "ωB97M-V": 9.57, "PBE0-D3(BJ)": 9.43, "r²SCAN-D4": 9.36, "B2GP-PLYP-D3(BJ)": 9.68, "CCSD(T)": 9.75}, {"member": "e⁻ + La(NH2)2 → La(NH2)⁺ + NH2 + 2 e⁻", "ωB97M-V": 9.07, "PBE0-D3(BJ)": 9.04, "r²SCAN-D4": 8.91, "B2GP-PLYP-D3(BJ)": 9.17, "CCSD(T)": 9.19}, {"member": "e⁻ + La(NH2)3 → La(NH2)2⁺ + NH2 + 2 e⁻", "ωB97M-V": 8.88, "PBE0-D3(BJ)": 8.75, "r²SCAN-D4": 8.64, "B2GP-PLYP-D3(BJ)": 8.87, "CCSD(T)": 8.88}], "agreement": {"margin": 0.05, "all methods": {"on_each_member's_sign": {"agree": 3, "disagree": 0}, "on_each_pair's_order": {"agree": 3, "disagree": 0}}, "PBE0-D3(BJ) against ωB97M-V": {"on_each_member's_sign": {"agree": 3, "disagree": 0}, "on_each_pair's_order": {"agree": 3, "disagree": 0}, "mean_difference": -0.1, "mean_absolute_difference_as_percent_of_the_mean_size": 1.1, "mean_absolute_difference_in_changes_between_members_as_percent_of_their_mean_size": 15.9}, "r²SCAN-D4 against ωB97M-V": {"on_each_member's_sign": {"agree": 3, "disagree": 0}, "on_each_pair's_order": {"agree": 3, "disagree": 0}, "mean_difference": -0.203, "mean_absolute_difference_as_percent_of_the_mean_size": 2.2, "mean_absolute_difference_in_changes_between_members_as_percent_of_their_mean_size": 11.6}, "B2GP-PLYP-D3(BJ) against ωB97M-V": {"on_each_member's_sign": {"agree": 3, "disagree": 0}, "on_each_pair's_order": {"agree": 3, "disagree": 0}, "mean_difference": 0.0667, "mean_absolute_difference_as_percent_of_the_mean_size": 0.8, "mean_absolute_difference_in_changes_between_members_as_percent_of_their_mean_size": 17.4}, "CCSD(T) against ωB97M-V": {"on_each_member's_sign": {"agree": 3, "disagree": 0}, "on_each_pair's_order": {"agree": 3, "disagree": 0}, "mean_difference": 0.1, "mean_absolute_difference_as_percent_of_the_mean_size": 1.1, "mean_absolute_difference_in_changes_between_members_as_percent_of_their_mean_size": 26.1}}}, {"quantity": "the threshold at 0 K of dissociative attachment, with the electron on what remains, in eV", "methods_and_checks": ["A threshold is the least energy that an electron has to bring for the parts at rest, with no barrier or resonance calculated, and a negative one means that the step gives out energy. Single points in PySCF, in a triple-zeta basis with diffuse functions (quadruple zeta for CCSD(T)), on ωB97X-D3(BJ) structures, with a shared spin–orbit shift and, unless the value is vertical, zero-point energy. A member may never have been made. Each ion has the lowest form that any start reached. Other isomers weren't searched for, and may lie lower. Thresholds of attachment aren't checked against measurements."], "members": [{"member": "e⁻ + La(NH2) → La⁻ + NH2", "note": "One determinant may give only part of the spin–orbit lowering of the free La⁻, so thresholds that produce it may be too high.", "ωB97M-V": 3.85, "PBE0-D3(BJ)": 3.53, "r²SCAN-D4": 3.41, "B2GP-PLYP-D3(BJ)": 3.8, "CCSD(T)": 3.68}, {"member": "e⁻ + La(NH2)2 → La(NH2)⁻ + NH2", "note": "In the reference determinant of B2GP-PLYP-D3(BJ), La(NH2)⁻ is a mixture of spins (⟨S²⟩ is 0.92, against 0.75 for a pure doublet), which makes B2GP-PLYP-D3(BJ) less sure.", "ωB97M-V": 3.43, "PBE0-D3(BJ)": 3.32, "r²SCAN-D4": 3.2, "B2GP-PLYP-D3(BJ)": 3.45, "CCSD(T)": 3.24}, {"member": "e⁻ + La(NH2)3 → La(NH2)2⁻ + NH2", "ωB97M-V": 3.48, "PBE0-D3(BJ)": 3.33, "r²SCAN-D4": 3.38, "B2GP-PLYP-D3(BJ)": 3.34, "CCSD(T)": 3.19}], "agreement": {"margin": 0.05, "all methods": {"on_each_member's_sign": {"agree": 3, "disagree": 0}, "on_each_pair's_order": {"agree": 1, "disagree": 1, "too_close_to_tell": 1}}, "PBE0-D3(BJ) against ωB97M-V": {"on_each_member's_sign": {"agree": 3, "disagree": 0}, "on_each_pair's_order": {"agree": 2, "disagree": 0, "too_close_to_tell": 1}, "mean_difference": -0.193, "mean_absolute_difference_as_percent_of_the_mean_size": 5.4, "mean_absolute_difference_in_changes_between_members_as_percent_of_their_mean_size": 50.0}, "r²SCAN-D4 against ωB97M-V": {"on_each_member's_sign": {"agree": 3, "disagree": 0}, "on_each_pair's_order": {"agree": 1, "disagree": 0, "too_close_to_tell": 2}, "mean_difference": -0.257, "mean_absolute_difference_as_percent_of_the_mean_size": 7.2, "mean_absolute_difference_in_changes_between_members_as_percent_of_their_mean_size": 81.0}, "B2GP-PLYP-D3(BJ) against ωB97M-V": {"on_each_member's_sign": {"agree": 3, "disagree": 0}, "on_each_pair's_order": {"agree": 2, "disagree": 0, "too_close_to_tell": 1}, "mean_difference": -0.0567, "mean_absolute_difference_as_percent_of_the_mean_size": 2.0, "mean_absolute_difference_in_changes_between_members_as_percent_of_their_mean_size": 38.1}, "CCSD(T) against ωB97M-V": {"on_each_member's_sign": {"agree": 3, "disagree": 0}, "on_each_pair's_order": {"agree": 2, "disagree": 0, "too_close_to_tell": 1}, "mean_difference": -0.217, "mean_absolute_difference_as_percent_of_the_mean_size": 6.0, "mean_absolute_difference_in_changes_between_members_as_percent_of_their_mean_size": 28.6}}}]}